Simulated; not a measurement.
{"formula": "Ca2NiPt4Sb3", "space_group": "P-4m2", "property": "relaxed structure and formation energy", "method": {"name": "r²SCAN", "program": "our DFT code", "known_error": "On magnetic metals in our tests, it missed measured formation enthalpies by 0.08 eV per atom and volumes by 2% on average. Its competing phases and elements may have used any of our builds. Put on one zero, their energies agreed within 0.13 meV per atom in nine of ten, but about one magnetic run in fifty ended in another state."}, "notes": ["A learned potential took the relaxation's first steps, and DFT finished it. No distortion of lower symmetry was looked for, except any that an order of spins or orbitals brings, so the crystal may be unstable against one.", "The values with spin–orbit coupling rest on a further run, with no atom moved and the spins started along c. All the others leave it out. In our tests on six compounds, our DFT code and VASP differed by 0.01 eV per atom on average in the coupling's effect on the formation energy.", "The hull is built from a list of measured and predicted phases of these elements, in the same method. Most of those were relaxed by a learned potential and then loosely by DFT, which in a few left the potential's cell as it was.", "In our tests the cohesive energies of 22 transition metals missed by 0.4 eV per atom on average, and a compound carries its elements' errors in proportion.", "The states at the Fermi level are averaged over about 0.1 eV.", "A label such as Pt1 counts that element's sites, in the structure's order.", "Our list of phases has no other structure of this formula, so none was compared.", "r²SCAN can give a metal moments that are too large, or that the real one lacks, and can choose the wrong order."], "caution": "Some of these results are doubtful; see the notes after them.", "values": {"formation_energy_eV_per_atom": -0.694, "energy_above_hull_meV_per_atom": 98, "cohesive_energy_eV_per_atom": 4.61, "band_gap_eV": 0.0, "states_at_fermi_level_per_eV_per_atom": 0.48, "unenhanced_sommerfeld_coefficient_mJ_per_K2_per_mol_of_atoms": 1.13, "density_g_per_cm3": 10.1, "volume_Å3_per_atom": 21.12, "magnetic_order": "antiferromagnetic", "kind_of_order_is_decided_in_this_method": false, "net_moment_μB_per_formula_unit": 0.0, "formation_energy_with_spin_orbit_eV_per_atom": -0.666, "band_gap_with_spin_orbit_eV": 0.0, "states_at_fermi_level_with_spin_orbit_per_eV_per_atom": 0.48, "dimensions_of_bonding": 3, "is_polar": false, "nearest_neighbours_Å": {"Pt–Sb": 2.56, "Ni–Pt": 2.58, "Ca–Sb": 3.41}, "neighbours": {"Ca": "6 Sb at 3.41 Å, 2 Ni at 3.41 Å and 8 Pt (4 at 3.41 and 4 at 3.51 Å)", "Ni": "4 Pt at 2.58 Å, 4 Sb at 3.16 Å and 4 Ca at 3.41 Å [distorted cuboctahedron]", "Pt1 and Pt2": "4 Sb at 2.66 Å, 4 Pt at 3.16 Å and 4 Ca at 3.51 Å", "Pt3": "3 Sb (1 at 2.56 and 2 at 2.58 Å), 2 Ni at 2.58 Å and 4 Ca at 3.41 Å", "Sb1": "4 Pt at 2.58 Å, 4 Ni at 3.16 Å and 4 Ca at 3.41 Å", "Sb2": "5 Pt (1 at 2.56 and 4 at 2.66 Å) and 4 Ca at 3.41 Å"}, "lowest_mixture_of_other_formulas": [{"formula": "CaPt2", "space_group": "Fd-3m", "share_of_atoms": 0.3, "formation_energy_eV_per_atom": -1.024, "structure_is_from": "the Materials Project"}, {"formula": "PtSb2", "space_group": "Pa-3", "share_of_atoms": 0.3, "formation_energy_eV_per_atom": -0.53, "structure_is_from": "the Materials Project"}, {"formula": "CaPtSb", "space_group": "Pnma", "share_of_atoms": 0.3, "formation_energy_eV_per_atom": -1.086, "structure_is_from": "the Materials Project"}, {"formula": "Ni", "share_of_atoms": 0.1}], "energy_above_that_mixture_meV_per_atom": 98}, "structure": {"cell": {"a": 4.471, "c": 10.562}, "sites": [["Ca", "2g", 0, 0.5, 0.2438], ["Ni", "1a", 0, 0, 0], ["Pt", "1c", 0.5, 0.5, 0.5], ["Pt", "1d", 0, 0, 0.5], ["Pt", "2g", 0, 0.5, 0.8782], ["Sb", "1b", 0.5, 0.5, 0], ["Sb", "2g", 0, 0.5, 0.6361]], "relaxed_in": "r²SCAN", "before_relaxation": {"source": "a calculated one from the Alexandria database", "space_group": "P-4m2", "cell": {"a": 4.459, "c": 10.81}, "sites": [["Ca", "2g", 0, 0.5, 0.239], ["Ni", "1a", 0, 0, 0], ["Pt", "1c", 0.5, 0.5, 0.5], ["Pt", "1d", 0, 0, 0.5], ["Pt", "2g", 0, 0.5, 0.8733], ["Sb", "1b", 0.5, 0.5, 0], ["Sb", "2g", 0, 0.5, 0.6359]]}}, "notes_on_the_results": {"notes": ["The formation energy is relative to fcc Ca, ferromagnetic fcc Ni, fcc Pt and rhombohedral Sb.", "The magnetic order is undecided, since the lowest states are too close to rank with confidence.", "In its magnetic order, a distortion shifts atoms by up to 0.02 Å, which is averaged out in the structure that is given."]}, "run_times": {"relaxation_and_ground_state": ["The learned potential PET-OMat, first guess at the structure, which DFT may not use (10 atoms): 8 s on 4 vCPUs (AMD EPYC).", "Our DFT code, r²SCAN single point (10 atoms, 75 k-points, spin-polarised): 1.7 min on 4 vCPUs (Intel Xeon).", "Our DFT code, r²SCAN relaxation, 4 runs (spin-polarised): from 20 s (10 atoms, 196 k-points, 5 steps) to 3.8 min (40 atoms, 81 k-points, 4 steps) on 16 vCPUs, summing to 9.4 min.", "Our DFT code, r²SCAN single point, 7 runs (light settings): from 22 s (10 atoms, 144 k-points) to 2.9 min (20 atoms, 72 k-points, spin-polarised) on 4 vCPUs (Intel Xeon), summing to 11 min.", "Our DFT code, r²SCAN single point, 9 runs (spin-polarised): from 20 s (10 atoms, 432 k-points) to 3.0 min (40 atoms, 48 k-points, light settings) on 16 vCPUs, summing to 11 min.", "Our DFT code, r²SCAN single point with band energies (40 atoms, 128 k-points, bands at 56 k-points, spin-polarised): 7.0 min on 16 vCPUs (Intel Xeon).", "Our DFT code, r²SCAN single point with density of states (40 atoms, 49 k-points, 392-point k-mesh for the density of states, spin-polarised): 4.0 min on 16 vCPUs (Intel Xeon).", "Our DFT code, r²SCAN+SOC single point with density of states (40 atoms, 49 k-points, 392-point k-mesh for the density of states): 18 min on 16 vCPUs (Intel Xeon).", "Together these used 14 vCPU-hours."]}}